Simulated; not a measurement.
{"formula": "Rh2PdSn", "space_group": "P4/mmm", "property": "plasma frequency and Fermi velocity", "method": {"name": "r²SCAN", "program": "The DFT code and BoltzTraP2 26.3.1", "known_error": "In our tests on 28 metals, its plasma frequencies missed the measured ones by 13% in the median and were mostly too high, most of all in the magnets Fe and FeSn, at 1.7 and 2.6 times the measured."}, "notes": ["BoltzTraP2 interpolated the bands from 729 irreducible k-points. The sums over the Fermi surface are at 300 K, without spin–orbit coupling. The plasma frequency is Drude's, unscreened. All electrons are taken to have one mean free path λ, which isn't calculated. Correlations that make electrons heavier are left out."], "values": {"plasma_frequency_eV": 5.03, "rms_fermi_velocity_1e5_m_per_s": 4.2, "resistivity_times_mean_free_path_1e-16_ohm_m2": 8.73, "lowest_plasma_frequency_eV": 4.69, "highest_plasma_frequency_eV": 5.65, "resistivity_times_mean_free_path_along_best_axis_1e-16_ohm_m2": 7.54, "resistivity_times_mean_free_path_along_worst_axis_1e-16_ohm_m2": 9.48}, "structure": {"cell": {"a": 4.039, "c": 3.773}, "sites": [["Rh", "2e", 0, 0.5, 0.5], ["Pd", "1a", 0, 0, 0], ["Sn", "1c", 0.5, 0.5, 0]], "relaxed_in": "r²SCAN", "starting_structure": "a calculated one from the Alexandria database"}, "ground_state": {"method": "r²SCAN", "program": "dft", "energy_above_hull_meV_per_atom": 78, "magnetic_order": "none"}, "notes_on_the_results": {"notes": ["The plasma frequency is 4.69 eV in the ab plane and 5.65 along c, with a root mean square of 5.03. On their own k-mesh, these sums have 0.85 states per eV and atom at the Fermi level.", "The resistivity times λ is 9.48 × 10⁻¹⁶ Ω m² in the ab plane and 7.54 along c, with a harmonic mean of 8.73."]}, "run_times": {"this_property": ["r²SCAN single point with band energies, 5 runs (4 atoms, 686 k-points): from 11 s (bands at 125 k-points) to 28 s (bands at 729 k-points) on 4 vCPUs (Intel Xeon), summing to 96 s.", "BoltzTraP2, band interpolation and Boltzmann transport, 3 runs (4 atoms, 6 bands): from 5 s (125 irreducible k-points) to 6 s (729 irreducible k-points) on 4 vCPUs (Intel Xeon), summing to 16 s.", "Together these used 7.5 vCPU-minutes."]}}